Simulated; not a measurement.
{"formula": "La2Pd4InAs3", "space_group": "P-4m2", "property": "Bader charges", "method": {"name": "r²SCAN, with Bader's analysis of the density", "program": "our DFT code", "known_error": "In our tests on over 100 crystals, our DFT code's and VASP's mean charges of an element differed by 0.01 e in the median, and by about 0.3 e at most, in perchlorates, where our DFT code's match a calculation with all the electrons."}, "notes": ["Sites are numbered by element in the order of the structure's list, and are given only where an element's atoms differ by 0.05 e or more.", "A Bader charge is not an oxidation state: in a salt it's usually smaller, and in an alloy it also counts how the atoms share the space.", "Our own script averages the atoms' charges, and gives any maximum of the density on a bond between two like atoms of a non-metal or metalloid to those atoms.", "Electrons between the atoms, as in an electride, count as an atom's unless the density has a maximum there."], "values": {"mean_charges_e": {"La": 1.62, "Pd": -0.54, "In": 0.45, "As": -0.52}, "charges_of_unlike_sites_e": {"Pd1": -0.36, "Pd2": -0.34, "Pd3": -0.72}, "mean_basin_volumes_Å3": {"La": 21.9, "Pd": 19.6, "In": 19.3, "As": 20.4}}, "structure": {"cell": {"a": 4.295, "c": 10.978}, "sites": [["La", "2g", 0, 0.5, 0.2311], ["Pd", "1a", 0, 0, 0], ["Pd", "1b", 0.5, 0.5, 0], ["Pd", "2g", 0, 0.5, 0.6459], ["In", "1c", 0.5, 0.5, 0.5], ["As", "1d", 0, 0, 0.5], ["As", "2g", 0, 0.5, 0.8693]], "relaxed_in": "r²SCAN", "starting_structure": "a calculated one from the Alexandria database"}, "ground_state": {"method": "r²SCAN", "program": "our DFT code", "energy_above_hull_meV_per_atom": 77, "magnetic_order": "none"}, "run_times": {"this_property": ["Our DFT code, r²SCAN single point with Bader charges (10 atoms, 432 k-points): 48 s on 4 vCPUs (AMD EPYC)."]}}